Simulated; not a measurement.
{"formula": "YF3", "space_group": "P-3c1", "property": "point defect", "of": {"defect": "Zr on Y's site"}, "method": {"name": "HSE06 supercell at one k-point, with the atoms held where r²SCAN left them after a search in PBEsol, and corrected for its size", "program": "VASP 6.6.1, with our DFT code for the band gap and the permittivities, and pydefect 0.10.1 for the correction", "known_error": "Twenty donors' levels were 0.13 eV from measured ones on average, but the eight deeper than 0.1 eV were 0.3 off and the worst 1.2."}, "notes": ["Charges from +1 to −3 were calculated, in a supercell of 72 atoms whose images lie 9.7 Å apart. There, at one mean-value k-point, away from Γ, VASP relaxed 24 defect structures with PBEsol, and then, with r²SCAN, the best at each charge that the defect held. A relaxation stops, often at its first step in the second functional, once it is predicted to gain under 4 meV more in the first or 8 meV in the second, and that gain is counted. One that runs out of steps may have up to 50 meV left. The size correction (after Kumagai and Oba) uses a static permittivity of 12.5 to 14.4 by axis.", "VASP then ran HSE06 on five of the defect's structures and on the perfect cell, with the atoms held. Those are the states that were stable in r²SCAN or might become so, with any other spin that lay lowest in PBEsol but that neither of the two could hold, and the hybrid hasn't tested any other charge. The valence-band top is the perfect cell's highest level, moved by r²SCAN's step from its k-point to the true top, and the gap of 10.0 eV is HSE06's by our DFT code.", "Each charge's spin was chosen at a k-point that splits degenerate levels, and in PBEsol unless another came close there, so a higher one may be the true one. Only the nearest neighbours are listed, so longer bonds may be left out.", "The remaining notes are on the crystal's structure and ground state.", "A real form can lie above another if it is made at high pressure or temperature. DFT can also misrank two forms, as r²SCAN puts rutile above anatase, and hcp Co above bcc.", "The gap of a halide in r²SCAN is typically 25 to 35% too narrow, by our tests."], "caution": "Some of these results are doubtful; see the notes after them.", "values": {"host_band_gap_eV": 10.02, "stable_charges": [1, 0, -1, -2, -3], "transition_levels": [{"charges": "+1/0", "above_valence_band_eV": 7.12, "below_conduction_band_eV": 2.9}, {"charges": "0/-1", "above_valence_band_eV": 8.52, "below_conduction_band_eV": 1.5}, {"charges": "-1/-2", "above_valence_band_eV": 8.91, "below_conduction_band_eV": 1.11}, {"charges": "-2/-3", "above_valence_band_eV": 8.92, "below_conduction_band_eV": 1.09}]}, "structure": {"cell": {"a": 6.765, "c": 6.95}, "sites": [["Y", "6f", 0.3458, 0, 0.25], ["F", "2a", 0, 0, 0.25], ["F", "4d", "1/3", "2/3", 0.1822], ["F", "12g", 0.0675, 0.3742, 0.9211]], "relaxed_in": "r²SCAN", "starting_structure": "a calculated one from the Materials Project"}, "ground_state": {"method": "r²SCAN", "program": "our DFT code", "energy_above_hull_meV_per_atom": 27, "magnetic_order": "none"}, "notes_on_the_results": {"notes": ["As the Fermi level rises through the gap, the defect's charge goes from +1 to 0, then −1, then −2, then −3. (+1/0) lies 7.12 eV above the valence-band top and 2.90 eV below the conduction-band bottom. (0/−1) lies 8.52 eV above the valence-band top and 1.50 eV below the conduction-band bottom. (−1/−2) lies 8.91 eV above the valence-band top and 1.11 eV below the conduction-band bottom. (−2/−3) lies 8.92 eV above the valence-band top and 1.09 eV below the conduction-band bottom.", "Counting from the valence-band top, the study from r²SCAN's energies, in the same gap, has (+1/0) at 7.18 eV; (0/−1) at 8.47 eV; (−1/−2) at 8.77 eV; (−2/−3) at 8.85 eV.", "At a charge of +1, it has 9 F at 2.15 to 2.23 Å, where Y had 9 F at 2.26 to 2.47 Å. At a charge of 0, with one unpaired electron and 95% of the atoms' spin on one Zr, it has 9 F at 2.19 to 2.63 Å, where Y had 9 F at 2.26 to 2.47 Å (of which 1 F is now 3.06 Å away), and lies 0.3 Å off the site. At a charge of −1, with two unpaired electrons and 93% of the atoms' spin on one Zr, it has 8 F at 2.31 to 2.54 Å, where Y had 9 F at 2.26 to 2.47 Å (of which 2 F are now 3.05 Å away), and lies 0.3 Å off the site. At a charge of −2, with one unpaired electron and 91% of the atoms' spin on one Zr, it has 6 F at 2.12 to 2.34 Å, where Y had 9 F at 2.26 to 2.47 Å (of which 4 F are now 2.91 to 3.96 Å away), and lies 0.7 Å off the site, and one F atom has moved 2.1 Å off its site. At a charge of −3, it has 6 F at 2.10 to 2.48 Å, where Y had 9 F at 2.26 to 2.47 Å (of which 4 F are now 3.03 to 3.89 Å away), and lies 0.8 Å off the site, and one F atom has moved 2.1 Å off its site.", "At a charge of −3 at least one starting structure didn't settle, or rearranged the whole cell, and is left out. Where Zr has a partly filled d or f shell, its levels are less sure, since its structures and spins come from semilocal functionals, and a hybrid too can misplace such a shell.", "The charge −2 is stable by only 0.01 eV, which is within this method's error, so it may not be stable at all. In the study in r²SCAN, the last electron at a charge of −2 and −3 is bound hardly more deeply, if at all, than one that traps itself in the perfect crystal, which gains 1.18 eV with its self-interaction avoided. So it may belong or pass to the host, and those charges may not be stable. HSE06 often makes so wide a gap too narrow, by a few tenths of an eV or, in the widest, by over 2 eV, so levels may lie further from one edge or both than is given, and one just inside the true gap may be missed.", "The remaining notes are on the crystal's structure and ground state.", "The crystal lies 27 meV per atom above another structure of this formula, a measured one (COD 4124705) in space group Pnma."]}, "run_times": {"this_property": ["Our DFT code, r²SCAN single point (24 atoms, 48 k-points): 8 s on 4 vCPUs (Intel Xeon 6975P-C).", "Our DFT code, HSE06 single point (24 atoms, 18 k-points): 24 s on 16 vCPUs (AMD EPYC).", "Our DFT code, r²SCAN single point with band energies (24 atoms, 5×5×5 k-mesh, bands at 4 k-points): 8 s on 4 vCPUs (AMD EPYC 9R45).", "Our DFT code, r²SCAN DFPT Γ-point phonons, permittivity and Born charges with their ground state (24 atoms, 48 k-points, further k-points of its own for the field's response): 49 s on 16 vCPUs (AMD EPYC).", "pydefect, finite-size charge corrections, 30 runs: 2 to 4 s each on 4 vCPUs (AMD EPYC), summing to 75 s.", "Its runs, timed or not, include those on the perfect crystal, and the semilocal search for the defect's structures."]}}